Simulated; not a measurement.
{"formula": "YTiNbO6", "space_group": "P2_1/c", "property": "relaxed structure and formation energy", "method": {"name": "r²SCAN", "program": "dft", "known_error": "On oxides and halides in our tests, it missed measured formation enthalpies by 0.07 eV per atom and volumes by 1% on average. Its competing phases and elements may have used any of our builds. Put on one zero, their energies agreed within 0.13 meV per atom in nine of ten, but about one magnetic run in fifty ended in another state."}, "notes": ["A learned potential took the relaxation's first steps, and DFT finished it. No distortion of lower symmetry was looked for, except any that an order of spins or orbitals brings, so the crystal may be unstable against one.", "The hull is built from a list of measured and predicted phases of these elements, in the same method. Most of those were relaxed by a learned potential and then loosely by DFT, which in a few left the potential's cell as it was.", "In our tests the cohesive energies of 22 transition metals missed by 0.4 eV per atom on average, and a compound carries its elements' errors in proportion.", "A label such as O1 counts that element's sites, in the structure's order.", "The formation energy is relative to hcp Y (ferromagnetic in r²SCAN, unlike the real metal; the moments lower that metal by about 40 meV per Y atom), ω-Ti (lower in r²SCAN than its usual form), bcc Nb and O₂ molecules.", "Our list of phases has no other structure of this formula, so none was compared.", "The relaxed crystal is itself among the listed phases, one from the Materials Project.", "In a wide-gap oxide of Ti, V, Nb, Ta, Mo or W, the gap in r²SCAN is typically 0 to 15% below the measured edge of absorption, by our tests."], "values": {"formation_energy_eV_per_atom": -3.41, "energy_above_hull_meV_per_atom": 7, "cohesive_energy_eV_per_atom": 7.0, "band_gap_eV": 3.77, "gap_is_direct": true, "least_direct_gap_eV": 3.77, "density_g_per_cm3": 5.12, "volume_Å3_per_atom": 11.74, "magnetic_order": "none", "dimensions_of_bonding": 3, "is_polar": false, "nearest_neighbours_Å": {"Ti–O": 1.77, "Nb–O": 1.83, "Y–O": 2.27}, "neighbours": {"Y": "8 O at 2.27 to 2.55 Å", "Ti": "6 O (5 at 1.77 to 2.07 and 1 at 2.32 Å) [TiO₆ octahedron, uneven bonds, angles 72 to 104°]", "Nb": "6 O at 1.83 to 2.26 Å [NbO₆ octahedron, uneven bonds, angles 71 to 104°]", "O1 and O6": "1 Nb at 1.98 to 2.11 Å, 1 Ti at 1.91 to 2.07 Å and 2 Y at 2.30 to 2.55 Å", "O2": "1 Ti at 1.77 Å and 2 Y at 2.27 and 2.36 Å", "O3": "2 Nb at 1.90 and 2.26 Å and 1 Ti at 2.05 Å", "O4": "2 Ti at 1.91 and 2.32 Å and 1 Nb at 1.99 Å", "O5": "1 Nb at 1.83 Å and 2 Y at 2.31 and 2.39 Å"}, "shortest_distances_of_other_pairs_Å": {"Ti–Nb": 3.3, "Y–Ti": 3.31, "Y–Nb": 3.38, "Y–Y": 3.64, "Nb–Nb": 3.65, "Ti–Ti": 3.75}, "lowest_mixture_of_other_formulas": [{"formula": "YNbO4", "space_group": "C2/c", "share_of_atoms": 0.667, "formation_energy_eV_per_atom": -3.463, "structure_is_from": "the Materials Project"}, {"formula": "TiO2", "space_group": "I4_1/amd", "share_of_atoms": 0.333, "formation_energy_eV_per_atom": -3.326, "structure_is_from": "the Materials Project"}], "energy_above_that_mixture_meV_per_atom": 7}, "structure": {"cell": {"a": 5.179, "b": 14.642, "c": 5.572, "beta": 90.56}, "sites": [["Y", "4e", 0.2441, 0.0002, 0.2366], ["Ti", "4e", 0.1861, 0.6643, 0.1893], ["Nb", "4e", 0.3214, 0.1692, 0.6829], ["O", "4e", 0.0362, 0.0926, 0.5567], ["O", "4e", 0.0841, 0.5868, 0.4122], ["O", "4e", 0.1428, 0.2401, 0.3606], ["O", "4e", 0.3592, 0.7577, 0.3663], ["O", "4e", 0.4169, 0.0852, 0.9092], ["O", "4e", 0.4638, 0.5924, 0.0668]], "relaxed_in": "r²SCAN", "before_relaxation": {"source": "a calculated one from the Materials Project", "space_group": "P2_1/c", "cell": {"a": 5.246, "b": 14.785, "c": 5.64, "beta": 90.66}, "sites": [["Y", "4e", 0.2446, 0.0005, 0.2378], ["Ti", "4e", 0.184, 0.6634, 0.1879], ["Nb", "4e", 0.3232, 0.1693, 0.6852], ["O", "4e", 0.037, 0.0918, 0.5574], ["O", "4e", 0.0842, 0.5866, 0.4112], ["O", "4e", 0.1423, 0.2396, 0.3603], ["O", "4e", 0.3579, 0.7574, 0.3584], ["O", "4e", 0.418, 0.0849, 0.9126], ["O", "4e", 0.462, 0.5922, 0.0654]]}}, "notes_on_the_results": {"notes": ["Through its 8 O, Y shares edges with 4 Y, 2 Ti and 2 Nb, and corners with 2 Ti and 2 Nb. Through its 6 O, Ti shares edges with 2 Y and 2 Nb, and corners with 2 Y, 2 Ti (Ti–O–Ti 125°) and 2 Nb. Through its 6 O, Nb shares edges with 2 Y and 2 Ti, and corners with 2 Y, 2 Ti and 2 Nb (Nb–O–Nb 122°).", "The TiO₂ in the mixture lies 14 meV per atom below its usual form, which is in space group P4_2/mnm (COD 9001681).", "No moments survive from a start with parallel spins.", "The band gap is direct, at Γ."]}, "run_times": {"relaxation_and_ground_state": ["The learned potential PET-MAD, first guess at the structure, which DFT may not use (36 atoms): 19 s on 4 vCPUs (Intel Xeon).", "r²SCAN single point, 2 runs (36 atoms): 47 s (24 k-points, spin-polarised) and 75 s (100 k-points) on 4 vCPUs.", "r²SCAN relaxation (36 atoms, 24 k-points, 6 steps): 32 s on 4 vCPUs (Intel Xeon 6975P-C).", "r²SCAN single point with band energies (36 atoms, 24 k-points, bands at 63 k-points): 3 s on one H100 GPU.", "r²SCAN single point with band energies (36 atoms, 24 k-points, bands at 5 k-points): 13 s on 4 vCPUs (AMD EPYC 9R45).", "Together these used 12 vCPU-minutes and 3 s of an H100."]}}